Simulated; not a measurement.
{"formula": "BaAg2O2", "space_group": "I4_1/amd", "property": "Bader charges", "method": {"name": "r²SCAN, with Bader's analysis of the density", "program": "our DFT code", "known_error": "In our tests on over 100 crystals, our DFT code's and VASP's mean charges of an element differed by 0.01 e in the median, and by about 0.3 e at most, in perchlorates, where our DFT code's match a calculation with all the electrons."}, "notes": ["A Bader charge is not an oxidation state: in a salt it's usually smaller, and in an alloy it also counts how the atoms share the space.", "Our own script averages the atoms' charges, and gives any maximum of the density on a bond between two like atoms of a non-metal or metalloid to those atoms.", "The remaining notes are on the crystal's structure and ground state.", "r²SCAN puts Cu's and Ag's filled d levels too high, so such a compound's gap is typically 0.8 to 1.5 eV too narrow, and can close."], "structure": {"origin_choice": 2, "cell": {"a": 5.856, "c": 10.813}, "sites": [["Ag", "8c", 0, 0, 0], ["Ba", "4b", 0, 0.25, 0.375], ["O", "8e", 0, 0.25, 0.1363]], "relaxed_in": "r²SCAN", "starting_structure": "a calculated one from the Materials Project"}, "values": {"mean_charges_e": {"Ag": 0.42, "Ba": 1.54, "O": -1.19}, "mean_basin_volumes_Å3": {"Ag": 20.5, "Ba": 23.9, "O": 13.9}}, "ground_state": {"method": "r²SCAN", "program": "our DFT code", "energy_above_hull_meV_per_atom": 17, "magnetic_order": "none"}, "run_times": {"this_property": ["Our DFT code, r²SCAN single point with Bader charges (10 atoms, 200 k-points): 10 s on 4 vCPUs (AMD EPYC)."]}}